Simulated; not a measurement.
{"formula": "NbI2F2", "space_group": "Immm", "property": "spin–orbit splittings at the band edges", "method": {"name": "r²SCAN with spin–orbit coupling", "program": "dft", "known_error": "In our tests on 11 semiconductors with no atom heavier than tellurium, r²SCAN's split-off energies were typically 5% under the measured ones (in Carrier and Wei, arXiv:cond-mat/0403409), while its gaps are usually too narrow, and its spin splittings have had only one test against measurement (Sakano et al., arXiv:1205.3005)."}, "notes": ["The bands, and so the gap, were made self-consistent with spin–orbit coupling, with no atom moved.", "The crystal has an inversion, which with time reversal keeps every level twofold, so no band's spins are split.", "Coordinates of k are in the reciprocal axes of the conventional cell.", "The remaining notes are on the crystal's structure and ground state.", "The gap of a halide in r²SCAN+rVV10 is typically 25 to 35% too narrow, by our tests."], "values": {"r²SCAN_gap_without_the_coupling_eV": 1.94, "r²SCAN_gap_with_the_coupling_eV": 1.91, "valence_top_at": "near k = (0, 0, 0.5)", "conduction_bottom_at": "near k = (0.17, 0, 0)", "valence_spin_splitting_meV": 0, "valence_spin_splitting_coefficient_α_eV_Å": 0, "conduction_spin_splitting_meV": 0, "conduction_spin_splitting_coefficient_α_eV_Å": 0}, "structure": {"cell": {"a": 7.484, "b": 8.146, "c": 8.401}, "sites": [["Nb", "4e", 0.2089, 0, 0], ["I", "4i", 0, 0, 0.2703], ["I", "4j", 0.5, 0, 0.226], ["F", "8n", 0.2187, 0.2309, 0]], "relaxed_in": "r²SCAN+rVV10", "starting_structure": "a calculated one from the Open Quantum Materials Database"}, "ground_state": {"method": "r²SCAN+rVV10", "program": "dft", "energy_above_hull_meV_per_atom": 0, "magnetic_order": "none"}, "notes_on_the_results": {"notes": ["Without the coupling, neither edge is a threefold level that lies clear of the other bands, so no split-off energy is given."]}, "run_times": {"this_property": ["r²SCAN single point, 2 runs (10 atoms): 8 s (32 k-points) and 18 s (192 k-points) on 4 vCPUs (Intel Xeon).", "r²SCAN single point with band energies, 3 runs (10 atoms, 32 k-points): from 11 s (bands at 15 k-points) to 19 s (bands at 52 k-points) on 4 vCPUs (Intel Xeon), summing to 42 s.", "r²SCAN+SOC single point with band energies (10 atoms, 32 k-points, with a search for the band edges over many further k-points): 13 s on 16 vCPUs (Intel Xeon).", "Together these used 8.0 vCPU-minutes."]}}